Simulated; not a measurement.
{"formula": "NbIrSi", "space_group": "P2_1/m", "property": "plasma frequency and Fermi velocity", "method": {"name": "r²SCAN", "program": "The DFT code and BoltzTraP2 26.3.1", "known_error": "In our tests on 28 metals, its plasma frequencies missed the measured ones by 13% in the median and were mostly too high, most of all in the magnets Fe and FeSn, at 1.7 and 2.6 times the measured."}, "notes": ["BoltzTraP2 interpolated the bands from 1526 irreducible k-points. The sums over the Fermi surface are at 300 K, without spin–orbit coupling. The plasma frequency is Drude's, unscreened. All electrons are taken to have one mean free path λ, which isn't calculated. Correlations that make electrons heavier are left out."], "values": {"plasma_frequency_eV": 1.9, "rms_fermi_velocity_1e5_m_per_s": 2.22, "resistivity_times_mean_free_path_1e-16_ohm_m2": 33.3, "lowest_plasma_frequency_eV": 1.29, "highest_plasma_frequency_eV": 2.66, "resistivity_times_mean_free_path_along_best_axis_1e-16_ohm_m2": 18.5, "resistivity_times_mean_free_path_along_worst_axis_1e-16_ohm_m2": 64.2}, "structure": {"cell": {"a": 6.412, "b": 3.8, "c": 10.969, "beta": 90.63}, "sites": [["Nb", "2e", 0.0181, 0.25, 0.2092], ["Nb", "2e", 0.529, 0.25, 0.1159], ["Nb", "2e", 0.6504, 0.25, 0.4234], ["Ir", "2e", 0.0172, 0.25, 0.5923], ["Ir", "2e", 0.1461, 0.25, 0.9587], ["Ir", "2e", 0.6373, 0.25, 0.7073], ["Si", "2e", 0.2361, 0.25, 0.4148], ["Si", "2e", 0.2738, 0.25, 0.7507], ["Si", "2e", 0.7644, 0.25, 0.9159]], "relaxed_in": "r²SCAN", "starting_structure": "a calculated one from the Alexandria database"}, "ground_state": {"method": "r²SCAN", "program": "dft", "energy_above_hull_meV_per_atom": 50, "magnetic_order": "none"}, "notes_on_the_results": {"notes": ["The plasma frequency is 2.66 eV along b, 1.44 at 21° from a and 1.29 at 8° from [101], with a root mean square of 1.90. On their own k-mesh, these sums have 0.42 states per eV and atom at the Fermi level.", "The resistivity times λ is 18.5 × 10⁻¹⁶ Ω m² along b, 48.9 at 6° from a and 64.2 at 6° from the normal to the ab plane, with a harmonic mean of 33.3.", "The remaining notes are on the crystal's structure and ground state.", "The crystal lies 50 meV per atom above another structure of this formula, a measured one (COD 7222610) in space group Pnma."]}, "run_times": {"this_property": ["r²SCAN single point with band energies, 8 runs (18 atoms, 180 k-points): from 11 s (bands at 208 k-points) to 51 s (bands at 320 k-points) on 16 vCPUs, summing to 3.9 min.", "BoltzTraP2, band interpolation and Boltzmann transport, 4 runs (18 atoms, 7 bands): from 2 s (80 irreducible k-points) to 10 s (1,526 irreducible k-points) on 4 vCPUs (AMD EPYC), summing to 19 s.", "Together these used 64 vCPU-minutes."]}}